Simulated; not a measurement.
{"material": "YH₂ on Ge(001)", "family": "metallic compounds on silicon and germanium", "design": {"semiconductor": "Ge", "face": "(001)", "contact": "YH2"}, "name": "YH₂ on Ge(001)", "semiconductor": "Ge", "semiconductor_face": "(001)", "contact": "YH2", "contact_structure": "relaxed from COD 9009050", "contact_space_group": "Fm-3m", "spin": "none, so any magnetic order is left out", "terminating_element": null, "segregated_element": null, "method": "Periodic cells of alternating semiconductor and contact, each with two interfaces and its own orientation of the contact, which takes the strain. The learned potential PET-MAD chose each cell's endings and arrangement. Our DFT code then relaxed all but the semiconductor's middle in r²SCAN (PAW, 480 eV). A barrier joins r²SCAN's Fermi level to the bulk's HSE06 band edges through the electrostatic potential in that middle, with spin–orbit coupling in the valence edge. It and the interface energy are means of the cell's two interfaces. The interface energy is against the bulk semiconductor and the strained contact, whose strain energy is the learned potential's, at the chemical potentials given, which are in the middle of any range that is left free, and against the pure element for any added atoms. That with no reservoir has each cell at the potentials that favour it least, of those that the two crystals allow. A relaxation has settled once its forces are under 0.12 eV/Å and the next step promises under 0.03 eV, or once they are under 0.35 eV/Å and two steps have gained under 0.03 eV.", "check_against_measurements": {"summary": "This method failed its comparison with measurements on such contacts. Against published barriers of 12 compound contacts on Si and Ge, half of them sputtered nitrides and most with one reading, it was 0.30 eV off (root mean square). The difference between two contacts was 0.36 eV off, which is worse than the 0.26 eV of predicting none, and had the right sign in only 7 of 18 pairs that differ by 0.2 eV or more. Three of the nitrides, including the worst miss, had an amorphous layer at the interface, which the calculation lacks, but it fails without them too. SiGe and interface energies are unchecked. So these values are this method's, and aren't known to be a real contact's.", "properties": {}}, "known_limit": "In the comparison with measurements, six of the seven contacts on Ge whose electron barriers were calculated under 0.35 eV measure 0.49 to 0.60 eV. So a low calculated electron barrier on Ge, or a high one for holes, is probably not a real contact's.", "notes": ["every interface is clean and at 0 K; the search lets the outer 3 to 4 Å of each crystal mix, which for a reactive metal can take up most or all of the contact, as that may be only 11 Å thick", "the search is short and can miss the lowest arrangement, and the barriers have no image lowering or band bending", "the k-mesh is shifted to leave out the zone's centre, so states at a band's very edge aren't sampled; a negative barrier means that the Fermi level lies in the band, and its size is rough", "VASP supplied the band edges' small steps from the k-mesh to the true extrema, and the spin–orbit shift"], "caution": "Some of these results are doubtful; see the notes after them.", "electron_barrier_eV": 0.27, "hole_barrier_eV": 0.38, "hse06_band_gap_eV": 0.65, "interface_energy_J_per_m2": 0.35, "interface_energy_with_no_reservoir_J_per_m2": 1.49, "values_are": "means over the cells", "cells_without_a_result": 0, "barrier_standard_error_eV": 0.1, "barrier_standard_error_is": "from the 0.14 eV by which such a contact's cells usually scatter", "chemical_potentials_against_the_elements_eV": {"Ge": 0.0, "Y": -1.22, "H": -0.61}, "cells": [{"contact_face": "(100)", "contact_strains_percent": [-2.4, -2.4], "area_angstrom2": 64.4, "formula": "H50Ge57Y33", "electron_barrier_eV": 0.19, "hole_barrier_eV": 0.46, "interface_energy_J_per_m2": 0.53, "rough_electron_barriers_at_the_semiconductors_upper_and_lower_faces_from_the_field_in_its_middle_eV": [0.04, 0.34], "depth_of_the_deepest_atom_whose_bonding_differs_from_the_bulks_angstrom": 4.5, "k_mesh": [4, 4, 1], "largest_force_eV_per_angstrom": 0.049, "relaxation_settled": true, "thickest_mixed_layer_angstrom": 1.5, "contact_atoms": 83, "contact_atoms_over_3.6_angstrom_from_the_semiconductors": 54, "structure_from_the_learned_potential": {"lattice_angstrom": [[8.027, 0.0, 0.0], [0.0, 8.027, 0.0], [0.222, 0.037, 36.652]], "species": ["Y", "Y", "Y", "Y", "Y", "H", "H", "H", "H", "H", "H", "H", "H", "H", "H", "Y", "Y", "Y", "Y", "Y", "Ge", "Ge", "Ge", "Ge", "Ge", "Y", "Ge", "Ge", "Ge", "Ge", "Ge", "Ge", "Ge", "Ge", "Ge", "Ge", "Ge", "Ge", "Ge", "Ge", "Ge", "Ge", "Ge", "Ge", "Ge", "Ge", "Ge", "Ge", "Ge", "Ge", "Ge", "Ge", "Ge", "Ge", "Ge", "Ge", "Ge", "Ge", "Ge", "Ge", "Ge", "Ge", "Ge", "Ge", "Ge", "Ge", "Ge", "Ge", "Ge", "Ge", "Ge", "Ge", "Ge", "Ge", "Ge", "Y", "Y", "Ge", "Ge", "Ge", "Y", "Y", "Y", "Y", "Y", "H", "H", "H", "H", "H", "H", "H", "H", "H", "H", "Y", "Y", "Y", "Y", "Y", "H", "H", "H", "H", "H", "H", "H", "H", "H", "H", "Y", "Y", "Y", "Y", "Y", "H", "H", "H", "H", "H", "H", "H", "H", "H", "H", "Y", "Y", "Y", "Y", "Y", "H", "H", "H", "H", "H", "H", "H", "H", "H", "H"], "cartesian_positions_angstrom": [[-0.22, 8.005, -13.859], [4.568, 6.387, -13.855], [6.207, 3.199, -13.84], [2.955, 1.59, -13.853], [1.389, 4.782, -13.807], [6.196, 7.176, -12.563], [4.55, 2.477, -12.562], [7.02, 1.602, -12.519], [3.676, 7.957, -12.545], [5.404, 4.812, -12.49], [0.61, 6.402, -12.479], [-0.202, 3.967, -12.44], [2.188, 3.188, -12.437], [1.348, 0.773, -12.431], [2.999, 5.574, -12.431], [5.314, 0.796, -11.409], [7.014, 5.614, -11.258], [0.563, 2.369, -11.104], [3.861, 3.999, -11.117], [2.167, 7.15, -11.06], [3.052, 1.732, -9.603], [7.502, 8.015, -9.644], [5.061, 6.896, -9.276], [1.869, 4.348, -8.965], [5.894, 4.569, -8.731], [5.757, 1.79, -8.118], [2.184, 7.838, -8.305], [-0.03, 4.15, -7.33], [3.821, 4.063, -7.296], [0.063, 8.077, -7.141], [4.158, 7.758, -6.947], [4.02, 5.831, -5.582], [4.001, 1.988, -5.71], [-0.013, 6.057, -5.725], [0.002, 2.113, -5.756], [6.02, 2.007, -4.257], [6.02, 6.02, -4.257], [2.007, 2.007, -4.257], [2.007, 6.02, -4.257], [6.02, 4.013, -2.838], [6.02, 8.027, -2.838], [2.007, 4.013, -2.838], [2.007, 8.027, -2.838], [0.0, 0.0, -1.419], [0.0, 4.013, -1.419], [4.013, 0.0, -1.419], [4.013, 4.013, -1.419], [0.0, 2.007, 0.0], [0.0, 6.02, 0.0], [4.013, 2.007, 0.0], [4.013, 6.02, 0.0], [2.007, 6.02, 1.419], [2.007, 2.007, 1.419], [6.02, 6.02, 1.419], [6.02, 2.007, 1.419], [2.007, 8.027, 2.838], [2.007, 4.013, 2.838], [6.02, 8.027, 2.838], [6.02, 4.013, 2.838], [4.013, 4.013, 4.257], [4.013, 0.0, 4.257], [8.027, 4.013, 4.257], [8.027, 0.0, 4.257], [3.992, 5.973, 5.646], [4.02, 2.053, 5.643], [7.995, 6.023, 5.731], [8.057, 2.002, 5.737], [2.044, 6.015, 7.109], [5.967, 1.986, 7.097], [2.116, 2.16, 7.184], [5.911, 5.857, 7.166], [5.295, 0.017, 8.398], [2.729, 7.994, 8.392], [2.017, 4.248, 8.845], [5.99, 3.77, 8.808], [7.603, 6.113, 9.486], [0.347, 1.904, 9.45], [4.03, 4.081, 10.273], [5.983, 0.587, 10.655], [1.986, 7.484, 10.634], [1.616, 4.782, 12.003], [6.389, 3.276, 12.007], [4.751, 6.454, 12.12], [3.256, 1.618, 12.086], [-0.01, 8.042, 12.449], [-0.006, 4.031, 13.406], [5.58, 4.829, 13.421], [2.421, 3.233, 13.407], [3.167, 5.632, 13.441], [4.828, 2.434, 13.436], [3.994, 8.056, 13.457], [0.85, 6.342, 13.529], [7.15, 1.721, 13.526], [6.317, 7.204, 13.56], [1.693, 0.87, 13.547], [7.204, 5.607, 14.8], [0.801, 2.451, 14.797], [4.0, 4.029, 14.827], [2.405, 7.232, 14.851], [5.596, 0.832, 14.85], [1.598, 0.832, 16.157], [6.403, 7.23, 16.156], [3.2, 5.626, 16.162], [-0.014, 4.029, 16.153], [4.801, 2.437, 16.163], [5.6, 4.833, 16.155], [2.401, 3.232, 16.154], [7.215, 1.639, 16.154], [4.0, 8.046, 16.171], [0.787, 6.427, 16.155], [6.411, 3.228, 17.491], [3.199, 1.625, 17.495], [-0.012, 8.043, 17.475], [4.806, 6.434, 17.495], [1.593, 4.829, 17.488], [7.212, 1.62, 18.816], [4.001, 8.044, 18.822], [0.787, 6.438, 18.814], [5.609, 4.833, 18.823], [2.396, 3.23, 18.821], [3.197, 5.634, 18.821], [-0.011, 4.033, 18.82], [4.806, 2.428, 18.824], [1.59, 0.82, 18.816], [6.412, 7.243, 18.82], [4.003, 4.028, 20.151], [0.792, 2.425, 20.146], [5.607, 0.818, 20.155], [2.394, 7.236, 20.146], [7.218, 5.634, 20.152], [4.799, 2.43, 21.481], [1.594, 0.817, 21.475], [6.41, 7.238, 21.479], [3.185, 5.629, 21.482], [0.007, 4.034, 21.485], [0.801, 6.429, 21.49], [5.61, 4.832, 21.476], [2.396, 3.233, 21.484], [7.217, 1.626, 21.477], [3.989, 8.047, 21.478]]}, "structure_relaxed_in_r2scan": {"lattice_angstrom": [[8.027, 0.0, 0.0], [0.0, 8.027, 0.0], [0.197, 0.106, 36.696]], "species": ["Y", "Y", "Y", "Y", "Y", "H", "H", "H", "H", "H", "H", "H", "H", "H", "H", "Y", "Y", "Y", "Y", "Y", "Ge", "Ge", "Ge", "Ge", "Ge", "Y", "Ge", "Ge", "Ge", "Ge", "Ge", "Ge", "Ge", "Ge", "Ge", "Ge", "Ge", "Ge", "Ge", "Ge", "Ge", "Ge", "Ge", "Ge", "Ge", "Ge", "Ge", "Ge", "Ge", "Ge", "Ge", "Ge", "Ge", "Ge", "Ge", "Ge", "Ge", "Ge", "Ge", "Ge", "Ge", "Ge", "Ge", "Ge", "Ge", "Ge", "Ge", "Ge", "Ge", "Ge", "Ge", "Ge", "Ge", "Ge", "Ge", "Y", "Y", "Ge", "Ge", "Ge", "Y", "Y", "Y", "Y", "Y", "H", "H", "H", "H", "H", "H", "H", "H", "H", "H", "Y", "Y", "Y", "Y", "Y", "H", "H", "H", "H", "H", "H", "H", "H", "H", "H", "Y", "Y", "Y", "Y", "Y", "H", "H", "H", "H", "H", "H", "H", "H", "H", "H", "Y", "Y", "Y", "Y", "Y", "H", "H", "H", "H", "H", "H", "H", "H", "H", "H"], "cartesian_positions_angstrom": [[-0.2, 7.934, -13.905], [4.594, 6.331, -13.901], [6.216, 3.126, -13.89], [2.97, 1.525, -13.883], [1.408, 4.723, -13.853], [6.241, 7.094, -12.578], [4.57, 2.4, -12.611], [7.048, 1.521, -12.569], [3.682, 7.88, -12.55], [5.431, 4.739, -12.551], [0.64, 6.342, -12.495], [-0.177, 3.885, -12.519], [2.204, 3.156, -12.474], [1.373, 0.697, -12.474], [3.004, 5.524, -12.458], [5.345, 0.743, -11.454], [7.038, 5.488, -11.301], [0.569, 2.294, -11.203], [3.896, 3.951, -11.193], [2.192, 7.053, -11.021], [3.059, 1.684, -9.685], [7.473, 7.914, -9.67], [4.988, 6.826, -9.368], [1.914, 4.366, -8.999], [5.85, 4.602, -8.704], [5.736, 1.788, -8.166], [2.268, 7.801, -8.271], [-0.027, 4.174, -7.336], [3.794, 4.054, -7.255], [0.099, 8.086, -7.19], [4.222, 7.86, -6.872], [4.017, 5.87, -5.584], [4.007, 2.016, -5.648], [-0.01, 6.08, -5.736], [-0.013, 2.118, -5.771], [6.02, 2.007, -4.257], [6.02, 6.02, -4.257], [2.007, 2.007, -4.257], [2.007, 6.02, -4.257], [6.02, 4.013, -2.838], [6.02, 8.027, -2.838], [2.007, 4.013, -2.838], [2.007, 8.027, -2.838], [0.0, 0.0, -1.419], [0.0, 4.013, -1.419], [4.013, 0.0, -1.419], [4.013, 4.013, -1.419], [0.0, 2.007, 0.0], [0.0, 6.02, 0.0], [4.013, 2.007, 0.0], [4.013, 6.02, 0.0], [2.007, 6.02, 1.419], [2.007, 2.007, 1.419], [6.02, 6.02, 1.419], [6.02, 2.007, 1.419], [2.007, 8.027, 2.838], [2.007, 4.013, 2.838], [6.02, 8.027, 2.838], [6.02, 4.013, 2.838], [4.013, 4.013, 4.257], [4.013, 0.0, 4.257], [8.027, 4.013, 4.257], [8.027, 0.0, 4.257], [4.022, 5.979, 5.647], [3.996, 2.049, 5.648], [8.0, 6.018, 5.723], [8.046, 2.01, 5.725], [2.06, 6.01, 7.082], [5.957, 2.022, 7.083], [2.081, 2.178, 7.178], [5.937, 5.862, 7.176], [5.294, 0.03, 8.368], [2.708, 8.007, 8.363], [2.025, 4.268, 8.856], [5.984, 3.774, 8.848], [7.602, 6.114, 9.545], [0.4, 1.926, 9.537], [4.008, 4.031, 10.312], [5.971, 0.569, 10.637], [2.03, 7.487, 10.635], [1.604, 4.797, 12.046], [6.399, 3.261, 12.043], [4.757, 6.436, 12.162], [3.242, 1.62, 12.168], [-0.014, 8.042, 12.467], [-0.013, 4.03, 13.439], [5.577, 4.814, 13.44], [2.422, 3.244, 13.443], [3.16, 5.61, 13.45], [4.842, 2.448, 13.448], [4.001, 8.042, 13.488], [0.855, 6.342, 13.527], [7.144, 1.718, 13.526], [6.306, 7.204, 13.56], [1.691, 0.856, 13.556], [7.199, 5.608, 14.826], [0.8, 2.452, 14.825], [4.0, 4.026, 14.852], [2.402, 7.236, 14.878], [5.596, 0.828, 14.888], [1.6, 0.832, 16.17], [6.398, 7.227, 16.168], [3.197, 5.622, 16.169], [-0.014, 4.029, 16.151], [4.802, 2.44, 16.174], [5.6, 4.825, 16.16], [2.397, 3.236, 16.161], [7.214, 1.645, 16.162], [3.998, 8.044, 16.185], [0.787, 6.416, 16.159], [6.406, 3.23, 17.492], [3.194, 1.624, 17.499], [-0.014, 8.043, 17.461], [4.803, 6.438, 17.492], [1.591, 4.831, 17.49], [7.208, 1.62, 18.827], [3.999, 8.044, 18.828], [0.787, 6.44, 18.819], [5.605, 4.832, 18.833], [2.392, 3.231, 18.829], [3.191, 5.633, 18.829], [-0.014, 4.029, 18.829], [4.807, 2.429, 18.837], [1.585, 0.818, 18.817], [6.409, 7.246, 18.825], [3.995, 4.03, 20.165], [0.788, 2.427, 20.153], [5.602, 0.82, 20.174], [2.39, 7.241, 20.156], [7.215, 5.639, 20.15], [4.79, 2.43, 21.484], [1.591, 0.814, 21.483], [6.406, 7.234, 21.472], [3.187, 5.638, 21.489], [0.003, 4.039, 21.481], [0.802, 6.43, 21.488], [5.606, 4.835, 21.475], [2.387, 3.237, 21.487], [7.216, 1.623, 21.472], [3.976, 8.044, 21.491]]}}, {"contact_face": "(311)", "contact_strains_percent": [2.9, -6.9], "area_angstrom2": 64.4, "formula": "H42Ge66Y28", "electron_barrier_eV": 0.35, "hole_barrier_eV": 0.31, "interface_energy_J_per_m2": 0.18, "rough_electron_barriers_at_the_semiconductors_upper_and_lower_faces_from_the_field_in_its_middle_eV": [0.25, 0.44], "k_mesh": [4, 4, 1], "largest_force_eV_per_angstrom": 0.098, "relaxation_settled": true, "thickest_mixed_layer_angstrom": 2.4, "contact_atoms": 70, "contact_atoms_over_3.6_angstrom_from_the_semiconductors": 31, "structure_from_the_learned_potential": {"lattice_angstrom": [[8.027, 0.0, 0.0], [0.0, 8.027, 0.0], [-0.664, 0.133, 37.056]], "species": ["Y", "Y", "Y", "H", "H", "H", "H", "H", "H", "H", "H", "Y", "Y", "Y", "H", "H", "H", "Y", "Y", "Y", "Ge", "Ge", "Ge", "H", "Ge", "Y", "Y", "Ge", "Ge", "Ge", "Ge", "Ge", "Ge", "Ge", "Ge", "Ge", "Ge", "Ge", "Ge", "Ge", "Ge", "Ge", "Ge", "Ge", "Ge", "Ge", "Ge", "Ge", "Ge", "Ge", "Ge", "Ge", "Ge", "Ge", "Ge", "Ge", "Ge", "Ge", "Ge", "Ge", "Ge", "Ge", "Ge", "Ge", "Ge", "Ge", "Ge", "Ge", "Ge", "Ge", "Ge", "Ge", "Ge", "Ge", "Ge", "Ge", "Ge", "Ge", "Ge", "Ge", "Ge", "Ge", "Ge", "Ge", "Y", "Ge", "Ge", "Ge", "Y", "Ge", "Ge", "Y", "Y", "Y", "H", "H", "H", "H", "H", "Y", "Y", "Y", "H", "H", "H", "H", "H", "H", "H", "Y", "Y", "Y", "H", "H", "H", "H", "H", "H", "Y", "Y", "Y", "H", "H", "H", "H", "H", "H", "Y", "Y", "Y", "H", "H", "H", "H", "H", "H"], "cartesian_positions_angstrom": [[3.545, 3.692, -16.278], [0.893, 6.329, -16.267], [6.197, 1.003, -16.194], [7.444, 4.854, -15.915], [2.051, 2.244, -15.891], [4.685, 7.51, -15.868], [7.216, 7.3, -15.115], [4.463, 2.007, -15.103], [1.838, 4.626, -15.085], [6.034, 3.485, -15.021], [0.756, 0.844, -14.916], [2.961, 0.525, -14.754], [5.727, 5.774, -14.752], [0.293, 3.102, -14.646], [4.077, 4.387, -14.238], [1.653, 6.869, -14.152], [6.848, 1.573, -14.046], [7.997, 7.918, -13.083], [5.139, 2.741, -13.007], [2.496, 5.206, -12.94], [4.795, 7.803, -12.765], [7.407, 4.942, -12.582], [2.102, 2.088, -12.398], [4.2, 4.384, -11.918], [6.348, 0.652, -10.997], [5.314, 5.827, -10.776], [8.071, 3.165, -10.562], [2.192, 6.056, -10.203], [2.741, 1.996, -9.954], [5.199, 2.187, -9.5], [2.037, 7.965, -8.682], [2.172, 4.155, -8.598], [5.916, 7.816, -8.562], [6.096, 4.309, -8.468], [8.016, 0.02, -7.238], [0.112, 3.973, -7.118], [3.94, 8.002, -7.087], [4.089, 4.069, -7.03], [4.003, 6.05, -5.623], [4.008, 2.002, -5.681], [0.02, 6.045, -5.737], [0.01, 1.966, -5.7], [6.02, 2.007, -4.257], [6.02, 6.02, -4.257], [2.007, 2.007, -4.257], [2.007, 6.02, -4.257], [6.02, 4.013, -2.838], [6.02, 8.027, -2.838], [2.007, 4.013, -2.838], [2.007, 8.027, -2.838], [0.0, 0.0, -1.419], [0.0, 4.013, -1.419], [4.013, 0.0, -1.419], [4.013, 4.013, -1.419], [0.0, 2.007, 0.0], [0.0, 6.02, 0.0], [4.013, 2.007, 0.0], [4.013, 6.02, 0.0], [2.007, 6.02, 1.419], [2.007, 2.007, 1.419], [6.02, 6.02, 1.419], [6.02, 2.007, 1.419], [2.007, 8.027, 2.838], [2.007, 4.013, 2.838], [6.02, 8.027, 2.838], [6.02, 4.013, 2.838], [4.013, 4.013, 4.257], [4.013, 0.0, 4.257], [8.027, 4.013, 4.257], [8.027, 0.0, 4.257], [4.04, 5.993, 5.684], [3.994, 2.028, 5.619], [8.018, 6.031, 5.696], [7.981, 1.991, 5.755], [2.031, 6.003, 7.092], [2.054, 2.008, 7.093], [5.882, 1.903, 7.169], [6.024, 6.036, 7.18], [2.587, 7.997, 8.415], [2.178, 4.02, 8.568], [5.087, 8.042, 8.636], [5.846, 3.942, 8.593], [7.746, 1.006, 9.615], [0.115, 3.45, 9.858], [7.047, 6.216, 10.105], [4.053, 4.63, 10.206], [1.519, 7.623, 10.595], [5.524, 0.846, 11.108], [2.807, 2.098, 11.124], [0.569, 3.999, 12.223], [5.77, 6.79, 12.529], [5.567, 3.682, 12.666], [2.763, 6.155, 12.664], [0.022, 0.944, 12.821], [2.158, 1.344, 13.098], [3.975, 2.339, 13.205], [3.887, 4.585, 13.844], [1.078, 7.357, 13.864], [6.404, 2.013, 13.955], [2.244, 3.155, 14.423], [4.838, 0.58, 14.429], [7.678, 5.803, 14.446], [1.886, 5.374, 14.541], [3.372, 7.054, 14.738], [6.092, 4.333, 14.793], [0.688, 1.655, 14.884], [5.91, 6.865, 15.581], [3.184, 1.502, 15.581], [0.523, 4.097, 15.639], [4.41, 5.339, 15.936], [1.706, 8.001, 15.994], [7.054, 2.642, 16.02], [0.238, 6.488, 16.467], [2.912, 3.841, 16.453], [5.545, 1.15, 16.445], [2.725, 6.317, 17.113], [5.374, 3.674, 17.127], [0.041, 0.966, 17.152], [6.553, 7.499, 17.606], [1.221, 4.814, 17.629], [3.89, 2.148, 17.614], [7.734, 3.315, 18.035], [2.373, 0.643, 18.007], [5.054, 5.979, 17.983], [2.211, 3.147, 18.758], [4.899, 0.485, 18.802], [7.569, 5.82, 18.766], [6.058, 4.309, 19.146], [0.7, 1.639, 19.157], [3.389, 6.992, 19.155], [7.211, 0.139, 19.662], [1.883, 5.485, 19.641], [4.558, 2.792, 19.644], [1.692, 7.984, 20.284], [4.386, 5.308, 20.277], [7.041, 2.619, 20.326]]}, "structure_relaxed_in_r2scan": {"lattice_angstrom": [[8.027, 0.0, 0.0], [0.0, 8.027, 0.0], [-0.641, 0.165, 37.036]], "species": ["Y", "Y", "Y", "H", "H", "H", "H", "H", "H", "H", "H", "Y", "Y", "Y", "H", "H", "H", "Y", "Y", "Y", "Ge", "Ge", "Ge", "H", "Ge", "Y", "Y", "Ge", "Ge", "Ge", "Ge", "Ge", "Ge", "Ge", "Ge", "Ge", "Ge", "Ge", "Ge", "Ge", "Ge", "Ge", "Ge", "Ge", "Ge", "Ge", "Ge", "Ge", "Ge", "Ge", "Ge", "Ge", "Ge", "Ge", "Ge", "Ge", "Ge", "Ge", "Ge", "Ge", "Ge", "Ge", "Ge", "Ge", "Ge", "Ge", "Ge", "Ge", "Ge", "Ge", "Ge", "Ge", "Ge", "Ge", "Ge", "Ge", "Ge", "Ge", "Ge", "Ge", "Ge", "Ge", "Ge", "Ge", "Y", "Ge", "Ge", "Ge", "Y", "Ge", "Ge", "Y", "Y", "Y", "H", "H", "H", "H", "H", "Y", "Y", "Y", "H", "H", "H", "H", "H", "H", "H", "Y", "Y", "Y", "H", "H", "H", "H", "H", "H", "Y", "Y", "Y", "H", "H", "H", "H", "H", "H", "Y", "Y", "Y", "H", "H", "H", "H", "H", "H"], "cartesian_positions_angstrom": [[3.512, 3.69, -16.282], [0.883, 6.3, -16.247], [6.172, 0.987, -16.193], [7.423, 4.832, -15.893], [2.049, 2.208, -15.86], [4.652, 7.504, -15.871], [7.22, 7.287, -15.094], [4.444, 2.015, -15.068], [1.844, 4.621, -15.04], [6.047, 3.441, -15.069], [0.732, 0.809, -14.948], [2.95, 0.522, -14.746], [5.709, 5.781, -14.814], [0.299, 3.1, -14.644], [4.082, 4.37, -14.24], [1.634, 6.887, -14.1], [6.864, 1.588, -14.052], [7.962, 7.909, -13.092], [5.148, 2.752, -13.051], [2.512, 5.215, -12.937], [4.876, 7.778, -12.841], [7.351, 4.902, -12.656], [2.098, 2.152, -12.398], [4.215, 4.361, -11.907], [6.316, 0.706, -11.005], [5.338, 5.857, -10.803], [8.075, 3.229, -10.588], [2.295, 6.05, -10.18], [2.73, 2.01, -9.948], [5.177, 2.18, -9.454], [2.048, 7.965, -8.671], [2.163, 4.159, -8.599], [5.919, 7.78, -8.57], [6.033, 4.32, -8.47], [8.017, 0.028, -7.245], [0.08, 3.968, -7.144], [3.934, 8.032, -7.085], [4.051, 4.069, -7.012], [4.005, 6.065, -5.628], [4.015, 2.009, -5.667], [0.011, 6.044, -5.751], [0.006, 1.973, -5.708], [6.02, 2.007, -4.257], [6.02, 6.02, -4.257], [2.007, 2.007, -4.257], [2.007, 6.02, -4.257], [6.02, 4.013, -2.838], [6.02, 8.027, -2.838], [2.007, 4.013, -2.838], [2.007, 8.027, -2.838], [0.0, 0.0, -1.419], [0.0, 4.013, -1.419], [4.013, 0.0, -1.419], [4.013, 4.013, -1.419], [0.0, 2.007, 0.0], [0.0, 6.02, 0.0], [4.013, 2.007, 0.0], [4.013, 6.02, 0.0], [2.007, 6.02, 1.419], [2.007, 2.007, 1.419], [6.02, 6.02, 1.419], [6.02, 2.007, 1.419], [2.007, 8.027, 2.838], [2.007, 4.013, 2.838], [6.02, 8.027, 2.838], [6.02, 4.013, 2.838], [4.013, 4.013, 4.257], [4.013, 0.0, 4.257], [8.027, 4.013, 4.257], [8.027, 0.0, 4.257], [4.049, 5.999, 5.679], [3.992, 2.024, 5.628], [8.033, 6.028, 5.687], [7.97, 1.996, 5.748], [2.042, 6.024, 7.083], [2.037, 2.02, 7.09], [5.888, 1.89, 7.17], [6.038, 6.047, 7.144], [2.587, 8.018, 8.416], [2.206, 4.034, 8.551], [5.091, 8.048, 8.658], [5.846, 3.95, 8.556], [7.738, 1.023, 9.658], [0.136, 3.451, 9.874], [7.004, 6.213, 10.104], [4.066, 4.593, 10.192], [1.508, 7.548, 10.582], [5.527, 0.846, 11.152], [2.776, 2.065, 11.117], [0.513, 3.992, 12.261], [5.734, 6.775, 12.545], [5.521, 3.662, 12.71], [2.75, 6.143, 12.692], [-0.0, 0.91, 12.852], [2.126, 1.351, 13.112], [3.91, 2.343, 13.162], [3.872, 4.572, 13.866], [1.093, 7.337, 13.846], [6.403, 2.021, 13.956], [2.246, 3.14, 14.439], [4.856, 0.587, 14.468], [7.668, 5.821, 14.483], [1.897, 5.393, 14.599], [3.361, 7.059, 14.725], [6.089, 4.341, 14.773], [0.679, 1.664, 14.878], [5.9, 6.877, 15.594], [3.192, 1.5, 15.588], [0.527, 4.098, 15.616], [4.409, 5.327, 15.959], [1.691, 8.015, 16.016], [7.055, 2.634, 16.024], [0.233, 6.48, 16.472], [2.896, 3.831, 16.446], [5.534, 1.137, 16.466], [2.724, 6.328, 17.116], [5.382, 3.678, 17.137], [0.046, 0.985, 17.167], [6.556, 7.503, 17.61], [1.206, 4.81, 17.645], [3.885, 2.16, 17.61], [7.722, 3.302, 18.024], [2.366, 0.642, 18.008], [5.046, 5.982, 17.984], [2.224, 3.161, 18.759], [4.904, 0.504, 18.798], [7.585, 5.842, 18.776], [6.076, 4.329, 19.139], [0.705, 1.661, 19.153], [3.387, 7.008, 19.175], [7.219, 0.145, 19.662], [1.878, 5.497, 19.621], [4.555, 2.805, 19.628], [1.705, 8.009, 20.3], [4.393, 5.323, 20.253], [7.062, 2.632, 20.338]]}}], "notes_on_the_results": {"notes": ["at electron barriers under 0.28 eV the Fermi level is inside r²SCAN's own conduction band, whose electrons may hold the barrier up", "in all of its cells the two crystals have mixed, so the interface isn't abrupt: the barrier there is that of the mixed layer found, and not of the contact's own crystal and face, and the interface energy includes the heat of that reaction, as far as this thin cell and short search let it go", "the search could add or remove atoms at the chemical potentials given, as if from a reservoir, and the interface energy includes what that gained; had the two crystals been their only source, with pure elements left over, the same cells would give 1.49 J/m², or less if those elements reacted in turn"]}, "run_times": ["structure search with the learned potential PET-MAD, 2 runs (136 to 140 atoms): 733 to 777 s each on 16 vCPUs (AMD EPYC).", "r²SCAN relaxation in our DFT code, 2 runs (136 to 140 atoms): 114 to 174 s each on 16 vCPUs (AMD EPYC).", "r²SCAN single point in our DFT code (140 atoms): 509 s on 16 vCPUs (AMD EPYC).", "r²SCAN single point in our DFT code (136 atoms): 191 s on 16 vCPUs (AMD EPYC)."]}